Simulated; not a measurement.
{"step": "(Cp)* → CHCHCHCHCH*", "abbreviations": {"Cp": "cyclopentadienyl, C5H5"}, "face": "Ni(111)", "about": "Part of a network of reactions for the thermal atomic layer deposition of Ni on itself. The slab was cut from the crystal at rev-vdW-DF2's lattice (a = 3.497 Å), and is 6.1 Å thick, with its lowest 50% of atoms held. It's a magnet in rev-vdW-DF2, with up to 0.7 μB on an atom, and the learned potentials that proposed its structures take no spin. In rev-vdW-DF2's tests of this slab with Cl, CO and an adatom, a finer k-mesh than the energies' moved an energy of adsorption by up to 0.01 eV (0.8%), a wider cell (where the site was the same) by 0.007 eV (0.4%), and more held layers by 0.01 eV (0.6%), where the percentages are of those energies' mean size. r²SCAN+rVV10 makes the clean slab a stronger magnet than rev-vdW-DF2 does (0.81 μB an atom against 0.65), and can stand apart on it: counted from CH₄ and H₂, it puts a C atom 0.48 eV higher, against at most 0.13 on the pure metals without spin.", "method": "Plane-wave PAW DFT in our DFT code. rev-vdW-DF2 made the structures and vibrations, from starts that learned potentials proposed, and r²SCAN+rVV10, optB88-vdW and RPBE are single points on those structures. optB88-vdW is close kin to rev-vdW-DF2, so their agreement shows little, and RPBE has no dispersion, so it binds large fragments too weakly. A star marks what is adsorbed. Each fragment is alone in its cell on a clean face, where a film that grows is crowded and rough. Energies are electronic, with no zero-point energy unless they say so. The slab is Ni64, with its lowest 32 atoms held, in a cell of 0.85 nm² by 22.5 Å, with a dipole correction. Its k-mesh is 2×2 shifted for structures and 3×3 shifted for energies, which are extrapolated from a Gaussian smearing of 0.2 eV. Each energy had a search for lower electronic states. rev-vdW-DF2's also tested for a magnet, and the other methods have spin only where it found one. Wavenumbers are with the slab held still, so by the reduced mass the stretch of a bond to one of its atoms is too low, by up to about half where that atom is much the lighter. Reactants and products are each at their lowest found, and apart, from runs that aren't among those timed here. Atoms count as bonded within 1.22 times the sum of their covalent radii plus 0.1 Å, and hollows of different stacking aren't told apart.", "search": "The learned potential PET-MAD began 18 scans and 40 guesses with the bonds half made, and refined the lowest, which it also tried at 24 other places. Another learned potential climbed from 32 copies of the lowest tops. DFT tried 2 of the lowest paths, and a lower one may exist. Moves between sites and conformers are taken to be faster than the step. One calculator jumped between all these structures, which is the likely cause of any warning on its trajectory's energy.", "known_errors": ["Against 15 barriers of small molecules on Ru, Rh, Ir and NiAl, derived from measurements (three are those of functionals that match molecular beams, one of them RPBE), the mean absolute error was 0.41 eV (46% of the mean size) in rev-vdW-DF2, 0.50 (55%) in r²SCAN+rVV10, 0.35 (39%) in optB88-vdW and 0.16 (18%) in RPBE. On average rev-vdW-DF2 put the 7 from the gas 0.56 eV (77%) too low, the 5 splittings on the surface 0.29 eV (31%) too low and the 3 recombinations 0.28 eV (22%) too high. In rev-vdW-DF2, 29 differences between them of over 0.2 eV (0.87 on average) were 58% off, and 86% had the right sign. So rev-vdW-DF2 missed our pass mark (0.2 eV and 25%, with differences under 50% off and 85% right in sign). RPBE met it. Trends between faces are barely tested. No measured case had a halogen, a precursor or a large ligand, or was on Mo or a silicide.", "A random 162 steps were searched again on PET-MAD alone, about three times as hard and from another seed. In rev-vdW-DF2 its top was over 0.1 eV lower (about 14% of a typical barrier) in 24, and that much higher in 11. Only 10 of the lower ones were converged saddles that lead to the products, and those were at most 0.5 eV lower.", "As a test of the program alone, VASP made r²SCAN+rVV10 single points on the same structures for 1099 steps of smaller fragments without spin. Its barriers differed from our DFT code's by a mean 0.004 eV (0.6% of their mean size), and by at most 0.03."], "outcome": "The top is a saddle that was converged on DFT's forces, with a negative curvature along its mode. DFT relaxations from its two sides gave the structures before and after it. Those could stop at 0.05 eV/Å, so either may be a shelf and no true minimum.", "top_above_the_reactants_eV": {"rev-vdW-DF2": 0.9, "r²SCAN+rVV10": 0.91, "optB88-vdW": 0.97, "RPBE": 1.02, "range": "0.12 eV, 13% of their mean size (0.07 eV without RPBE)"}, "reaction_energy_eV": {"rev-vdW-DF2": 0.52, "r²SCAN+rVV10": 0.49, "optB88-vdW": 0.61, "RPBE": 0.7, "range": "0.21 eV, 36% of their mean size (0.12 eV without RPBE)", "signs": "agree"}, "rates": {"about": "By transition-state theory, at kT/h over the highest in free energy of the top and the two sides, with no tunnelling, diffusion or count of equivalent paths. Where two fragments meet, a constant is per site, and is to be multiplied by both coverages. The adsorbate's atoms vibrate harmonically on a rigid slab, with imaginary modes and those under 50 cm⁻¹ raised to that, which understates the entropy of what is loosely bound.", "°C": [200, 300, 400], "forward": {"rev-vdW-DF2_zero_point_change_to_the_top_eV": -0.09, "rev-vdW-DF2_prefactor_over_the_top_at_300_°C_per_s": "2.6e+12", "log10_rate_constant_per_s": {"rev-vdW-DF2": [3.7, 5.2, 6.3], "r²SCAN+rVV10": [3.6, 5.1, 6.3], "optB88-vdW": [2.9, 4.6, 5.8], "RPBE": [2.4, 4.2, 5.4], "range": [1.3, 1.0, 0.9], "range_without_RPBE": [0.8, 0.6, 0.5]}}, "backward": {"rev-vdW-DF2_zero_point_change_to_the_top_eV": 0.02, "rev-vdW-DF2_prefactor_over_the_top_at_300_°C_per_s": "7.3e+12", "log10_rate_constant_per_s": {"rev-vdW-DF2": [8.6, 9.3, 9.9], "r²SCAN+rVV10": [8.2, 9.0, 9.6], "optB88-vdW": [8.8, 9.5, 10.0], "RPBE": [9.2, 9.9, 10.3], "range": [1.0, 0.9, 0.7], "range_without_RPBE": [0.6, 0.5, 0.4]}}}, "in_rev-vdW-DF2": {"apart": {"(Cp)*": "C to 1 Ni (×5)", "CHCHCHCHCH*": "C to 3 Ni (×2); C to 1 Ni (×3)"}, "along_the_path": {"before": {"eV_against_the_top_on_the_structures_mesh": -0.88, "parting_C3–C5_Å": 1.44, "bonded": "C to 1 Ni (×5)"}, "top": {"eV_against_the_top_on_the_structures_mesh": 0.0, "parting_C3–C5_Å": 2.04, "bonded": "C to 1 Ni (×3); C to 2 Ni; C to 3 Ni"}, "after": {"eV_against_the_top_on_the_structures_mesh": -0.37, "parting_C3–C5_Å": 2.71, "bonded": "C to 1 Ni (×3); C to 2 Ni; C to 3 Ni"}}, "at_the_top": {"bonds_to_the_slab_Å": {"C1–Ni(s)": [2.07], "C3–Ni(s)": [1.91, 2.07], "C5–Ni(s)": [1.92, 2.15, 2.29], "C7–Ni(s)": [1.98], "C9–Ni(s)": [2.05]}, "own_bonds_Å": {"C1–C3": 1.46, "C5–C7": 1.44, "C1–C9": 1.44, "C7–C9": 1.46}, "bader_charge_e": -0.56, "bader_charges_e": {"C1": -0.11, "C3": -0.25, "C5": -0.29, "C7": -0.09, "C9": -0.1}, "work_function_eV": {"clean": 5.33, "with_it": 4.28}, "d_band_centre_of_the_bonded_atoms_when_clean_eV": -1.46, "moment_of_the_cell_μB": {"clean": 41.45, "with_it": 39.75}, "largest_move_of_a_slab_atom_Å": 0.15, "wavenumbers_cm-1": "385i 92 129 206 306 385 470 514 543 572 697 736 738 773 803 887 935 955 1030 1052 1126 1132 1275 1323 1333 2917 2992 3033 3040 3070", "structure_Å": "C1 0.00 0.00 1.96; H2 0.96 -0.09 2.47; C3 -0.55 1.31 1.64; H4 -0.41 2.14 2.35; C5 -2.50 0.74 1.58; H6 -3.20 1.37 2.16; C7 -2.33 -0.63 2.00; H8 -3.06 -1.12 2.65; C9 -0.95 -1.08 2.02; H10 -0.68 -2.03 2.49; Ni(s) -0.29 -0.84 0.09; Ni(s) 0.84 1.41 0.11; Ni(s) -1.60 1.47 0.06; Ni(s) -2.85 -0.77 0.09; Ni(s) -4.07 1.40 0.04"}}, "run_times": ["a search for a fragment's poses with the learned potential PET-MAD (74 atoms): 785 s on 16 vCPUs (Intel Xeon).", "a search for a step's saddles with the learned potential PET-MAD (74 atoms): 889 s on 16 vCPUs (Intel Xeon).", "rev-vdW-DF2 search for a saddle and its ends in our DFT code, with the learned potential PET-MAD choosing the steps (74 atoms): 522 s on 16 vCPUs (AMD EPYC).", "rev-vdW-DF2 relaxation of a slab in our DFT code (64 atoms): 78 s on 16 vCPUs (AMD EPYC).", "rev-vdW-DF2 single point on a slab in our DFT code, with a search for lower electronic states, 3 runs (64 to 74 atoms): 145 to 187 s each on 16 vCPUs (AMD EPYC, Intel Xeon).", "r²SCAN+rVV10 single point on a slab in our DFT code, with a search for lower electronic states, 2 runs (64 to 74 atoms): 550 to 1,095 s each on 16 vCPUs (Intel Xeon).", "optB88-vdW single point on a slab in our DFT code, with a search for lower electronic states, 2 runs (64 to 74 atoms): 158 to 177 s each on 16 vCPUs (AMD EPYC).", "RPBE single point on a slab in our DFT code, with a search for lower electronic states, 2 runs (64 to 74 atoms): 316 to 371 s each on 16 vCPUs (Intel Xeon).", "searches for saddles and their ends with a learned potential, and not DFT (74 atoms): 21 s on one shared H100.", "rev-vdW-DF2 force constants of an adsorbate by finite differences in our DFT code, 2 runs (74 atoms): 524 to 1,830 s each on 16 vCPUs (AMD EPYC, Intel Xeon)."]}